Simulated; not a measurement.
{"formula": "Cr6CN3", "space_group": "P1", "property": "Bader charges", "method": {"name": "r²SCAN, with Bader's analysis of the density", "program": "our DFT code", "known_error": "In our tests on over 100 crystals, our DFT code's and VASP's mean charges of an element differed by 0.01 e in the median, and by about 0.3 e at most, in perchlorates, where our DFT code's match a calculation with all the electrons."}, "notes": ["Sites are numbered by element in the order of the structure's list, and are given only where an element's atoms differ by 0.05 e or more.", "A Bader charge is not an oxidation state: in a salt it's usually smaller, and in an alloy it also counts how the atoms share the space.", "Our own script averages the atoms' charges, and gives any maximum of the density on a bond between two like atoms of a non-metal or metalloid to those atoms.", "Electrons between the atoms, as in an electride, count as an atom's unless the density has a maximum there.", "The remaining notes are on the crystal's structure and ground state.", "A non-collinear magnetic order, of which none was calculated, may be lower.", "r²SCAN can give a metal moments that are too large, or that the real one lacks, and can choose the wrong order.", "r²SCAN puts the magnetic metals Cr, Fe and Co too low in energy beside many of their compounds, so this crystal's energy above the hull may be too high."], "values": {"mean_charges_e": {"Cr": 1.08, "C": -1.62, "N": -1.63}, "charges_of_unlike_sites_e": {"Cr1": 0.94, "Cr2": 1.15, "Cr3": 1.1, "Cr4": 1.08, "Cr5": 0.99, "Cr6": 1.24, "N1": -1.62, "N2": -1.66, "N3": -1.6}, "mean_basin_volumes_Å3": {"Cr": 9.5, "C": 10.7, "N": 9.9}}, "structure": {"cell": {"a": 2.815, "b": 4.918, "c": 7.397, "alpha": 83.66, "beta": 89.58, "gamma": 73.86}, "sites": [["Cr", "1a", 0, 0, 0], ["Cr", "1a", 0.0015, 0.0018, 0.3169], ["Cr", "1a", 0.2751, 0.4581, 0.1295], ["Cr", "1a", 0.4813, 0.0769, 0.6529], ["Cr", "1a", 0.7291, 0.5435, 0.7756], ["Cr", "1a", 0.7542, 0.5366, 0.4502], ["C", "1a", 0.6155, 0.7579, 0.1824], ["N", "1a", 0.1128, 0.7743, 0.5942], ["N", "1a", 0.3603, 0.2793, 0.8913], ["N", "1a", 0.3679, 0.2677, 0.3917]], "relaxed_in": "r²SCAN", "starting_structure": "a calculated one, made by putting other elements into a structure from the Materials Project or the Crystallography Open Database and relaxing it with the learned potential PET-OMat"}, "ground_state": {"method": "r²SCAN", "program": "our DFT code", "energy_above_hull_meV_per_atom": 172, "magnetic_order": "antiferromagnetic"}, "notes_on_the_results": {"notes": ["The remaining notes are on the crystal's structure and ground state.", "The crystal's relaxation began in space group Amm2 with 10 atoms in the primitive cell, and didn't keep that symmetry."]}, "run_times": {"this_property": ["Our DFT code, r²SCAN single point with Bader charges (20 atoms, 576 k-points, spin-polarised): 4.2 min on 16 vCPUs (AMD EPYC)."]}}